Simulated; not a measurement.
{"formula": "KCaBe2(BO3)2F", "space_group": "P-31c", "property": "elastic stiffness", "method": {"name": "r²SCAN, from the stresses under strains of about 1% with the atoms relaxed, at 0 K", "program": "dft", "known_error": "In our tests of r²SCAN on semiconductors and insulators without moments, the bulk modulus was typically 6% from the measured one (167 crystals), and the shear modulus 4%, mostly too high (57)."}, "notes": ["The constants are the independent ones, in Voigt's notation, with x along a and y in the plane of a and b.", "The first three moduli are a polycrystal's, as Hill's means of Reuss's and Voigt's bounds, and they give the sound speeds and the Debye temperature. The hydrostatic bulk modulus is a single crystal's, in the limit of zero pressure. The minimum conductivity is Cahill's estimate of what vibrations alone would carry in the same solid fully disordered, at high temperature, and isn't the crystal's.", "An elastically stable crystal can still have unstable vibrations.", "The remaining notes are on the crystal's structure and ground state.", "The gap in r²SCAN is typically 20 to 30% too narrow, by our tests."], "structure": {"cell": {"a": 4.709, "c": 14.563}, "sites": [["K", "2a", 0, 0, 0.25], ["Ca", "2b", 0, 0, 0], ["Be", "4f", "1/3", "2/3", 0.1332], ["B", "4f", "1/3", "2/3", 0.6055], ["O", "12i", 0.0223, 0.3984, 0.6044], ["F", "2c", "1/3", "2/3", 0.25]], "relaxed_in": "r²SCAN", "starting_structure": "a measured one from the Crystallography Open Database"}, "values": {"bulk_modulus_GPa": 110, "shear_modulus_GPa": 55.6, "young_modulus_GPa": 143, "poisson_ratio": 0.28, "elastically_stable": true, "elastic_constants_GPa": {"C11": 258, "C12": 86.3, "C13": 56.1, "C33": 138, "C44": 33.8, "C15": -2.2}, "density_g_per_cm3": 2.78, "hydrostatic_bulk_modulus_GPa": 104, "bulk_modulus_bounds_GPa": [104, 117], "shear_modulus_bounds_GPa": [50.2, 61.0], "universal_anisotropy_index": 1.2, "bulk_over_shear_modulus": 1.99, "young_moduli_along_x_y_z_GPa": [218, 218, 120], "linear_compressibilities_along_x_y_z_per_TPa": [1.99, 1.99, 5.63], "longitudinal_sound_speed_km_per_s": 8.15, "transverse_sound_speed_km_per_s": 4.48, "mean_sound_speed_km_per_s": 4.99, "debye_temperature_K": 673, "minimum_lattice_thermal_conductivity_W_per_m_K": 2.0}, "ground_state": {"method": "r²SCAN", "program": "dft", "energy_above_hull_meV_per_atom": 0, "magnetic_order": "none"}, "run_times": {"this_property": ["r²SCAN relaxation in a fixed cell for the elastic constants, 5 runs (26 atoms, 72 k-points): from 8 s (1 step) to 25 s (5 steps) on 16 vCPUs (AMD EPYC), summing to 84 s."]}}